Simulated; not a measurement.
{"formula": "Ca2SiB2O7", "space_group": "P-42_1m", "property": "lattice thermal conductivity", "of": {"temperature_K": 300}, "method": {"name": "the phonons' Boltzmann equation with three-phonon, four-phonon and isotope scattering, and wave-like tunnelling between branches, on forces from r²SCAN", "program": "The DFT code, phono3py 4.13 and FourPhonon 1.3, with our own scripts for the force constants", "known_error": "In our test of r²SCAN near 300 K on 44 crystals that are bonded in three dimensions, it lay typically 13% above single crystals' measured values and 50% above polycrystals', and one in ten was off by a factor of 2."}, "notes": ["The conductivity is a mean over directions, for the perfect lattice as it is at 0 K, whether or not that survives to this temperature.", "The force constants were fitted to the forces in 58 randomly displaced supercells, with Born charges found by perturbation theory with r²SCAN.", "The strongest bonds set the cubic forces' share, which says little of a loosely held atom.", "The carriers' medians are weighted by the heat that each mode carries, and that of the free path needn't be the product of the other two. These medians follow whichever modes still carry the heat, so more scattering can raise them.", "Branches are counted from the lowest at each wavevector.", "The phonons' mesh has 225 wavevectors, and a listed mode's share of the heat is that of all its equivalent wavevectors together. The modes nearest Γ also stand for the longer waves that the mesh misses, so their shares, and those of the lowest frequencies, depend on the mesh.", "Tunnelling between branches is in the conductivity, and is left out of the shares of the heat and of the medians.", "The grains' walls are taken to scatter every phonon. The values by axis within one grain have the bulk crystal's tunnelling.", "An element's sites are numbered in the order in which the structure lists them.", "Wavevectors q are in the reciprocal axes of the conventional cell.", "The remaining notes are on the crystal's structure and ground state.", "The gap in r²SCAN is typically 20 to 30% too narrow, by our tests."], "structure": {"cell": {"a": 7.103, "c": 4.806}, "sites": [["Ca", "4e", 0.1604, 0.6604, 0.4895], ["Si", "2a", 0, 0, 0], ["B", "4e", 0.3671, 0.8671, 0.0381], ["O", "2c", 0, 0.5, 0.8413], ["O", "4e", 0.3559, 0.8559, 0.7513], ["O", "8f", 0.0788, 0.1763, 0.813]], "relaxed_in": "r²SCAN", "starting_structure": "a measured one from the Crystallography Open Database"}, "values": {"conductivity_W_per_m_K": 9.9, "conductivity_by_axis_W_per_m_K": {"a": 10, "b": 10, "c": 8.6}, "isotopically_pure_conductivity_W_per_m_K": 10, "conductivity_in_100_nm_grains_W_per_m_K": 6.5, "conductivity_by_axis_within_one_100_nm_grain_W_per_m_K": {"a": 7.0, "b": 7.0, "c": 5.4}, "frequency_below_which_heat_is_carried_in_100_nm_grains_cm-1": {"50%": 124, "90%": 326}, "percent_of_heat_by_the_lowest_three_branches_in_100_nm_grains": 69, "lattice_thermal_diffusivity_mm2_per_s": 3.9, "isochoric_heat_capacity_MJ_per_m3_K": 2.53, "heat_carriers": {"median_free_path_nm": 49, "median_speed_km_per_s": 4.9, "median_lifetime_ps": 8.8, "percent_of_heat_capacity_that_carries_half_the_heat": 0.71}, "frequency_below_which_heat_is_carried_cm-1": {"50%": 103, "90%": 249}, "percent_of_heat_by_frequency_cm-1": {"0 to 100": 46, "100 to 150": 34, "150 to 200": 6, "200 to 250": 4, "250 to 300": 2, "300 to 350": 2, "350 to 400": 2, "over 400": 4}, "percent_of_heat_by_branch": {"1": 22, "2": 31, "3": 27, "4": 3, "5": 1, "6": 1, "7 to 72": 16}, "modes_that_carry_the_most_heat": [{"branch": 2, "at": "q = (1/5, 0, 0)", "equivalent_wavevectors": 4, "frequency_cm-1": 53, "speed_km_per_s": 5.5, "lifetime_ps": 39, "percent_of_heat": 7.9}, {"branch": 3, "at": "q = (1/5, 0, 0)", "equivalent_wavevectors": 4, "frequency_cm-1": 88, "speed_km_per_s": 8.7, "lifetime_ps": 14, "percent_of_heat": 7.0}, {"branch": 1, "at": "q = (1/5, 0, 1/9)", "equivalent_wavevectors": 8, "frequency_cm-1": 65, "speed_km_per_s": 5.2, "lifetime_ps": 21, "percent_of_heat": 5.8}, {"branch": 3, "at": "q = (0, 0, 1/9)", "equivalent_wavevectors": 2, "frequency_cm-1": 68, "speed_km_per_s": 8.7, "lifetime_ps": 28, "percent_of_heat": 5.2}, {"branch": 2, "at": "q = (1/5, 0, 1/9)", "equivalent_wavevectors": 8, "frequency_cm-1": 66, "speed_km_per_s": 5.2, "lifetime_ps": 16, "percent_of_heat": 4.5}, {"branch": 3, "at": "q = (1/5, 1/5, 0)", "equivalent_wavevectors": 4, "frequency_cm-1": 124, "speed_km_per_s": 8.4, "lifetime_ps": 11, "percent_of_heat": 4.1}, {"branch": 3, "at": "q = (1/5, 0, 1/9)", "equivalent_wavevectors": 8, "frequency_cm-1": 105, "speed_km_per_s": 7.8, "lifetime_ps": 6.3, "percent_of_heat": 3.9}, {"branch": 3, "at": "q = (1/5, 1/5, 1/9)", "equivalent_wavevectors": 8, "frequency_cm-1": 136, "speed_km_per_s": 7.8, "lifetime_ps": 6.0, "percent_of_heat": 3.3}], "heat_capacity_weighted_anharmonic_linewidth_percent_of_frequency": 1.5, "cubic_forces_at_classical_thermal_displacements_percent_of_harmonic": 12, "four_phonon_percent_of_heat_carrying_phonons_scattering": 4, "tunnelling_percent_of_conductivity": 7}, "ground_state": {"method": "r²SCAN", "program": "dft", "energy_above_hull_meV_per_atom": 0, "magnetic_order": "none"}, "notes_on_the_results": {"notes": ["The conductivity would be 4% higher without four-phonon scattering, and unchanged in the relaxation-time approximation.", "Our own correction for the longest sound waves, which phono3py's mesh samples poorly, gives 18% of the conductivity.", "Tunnelling isn't calculated again for the mean values without four-phonon scattering, with one isotope of each element and in grains, but is held at 0.72 W/(m K).", "By the fitted force constants, the lowest optical mode at Γ is 154 cm⁻¹, moving the atoms mostly perpendicular to c, with 88% of its kinetic energy on Ca; and the lowest mode of the waves that double the cell, at X, is 109 cm⁻¹, moving the atoms mostly along c, with 46% of its kinetic energy on O (27% on O3 and 11% on O2) and 37% on Ca.", "A separate calculation of its harmonic spectrum, by frozen waves, found no imaginary mode at its own wavevectors."]}, "run_times": {"this_property": ["Drawing of randomly displaced supercells: 2 s on 4 vCPUs (Intel Xeon).", "r²SCAN single point, 58 runs: from 8 s (96 atoms, 4 k-points) to 32 s (120 atoms, 2×2×2 k-mesh) on 16 vCPUs (AMD EPYC), summing to 14 min.", "r²SCAN single point, 4 runs (72 atoms, 4 k-points): 13 to 15 s each on 4 vCPUs (AMD EPYC), summing to 57 s.", "r²SCAN DFPT permittivity and Born charges with their ground state (24 atoms, 48 k-points, further k-points of its own for the field's response): 13 s on 16 vCPUs (AMD EPYC).", "phono3py and FourPhonon, phonon Boltzmann transport with three-phonon scattering and randomly sampled four-phonon processes, after a fit of force constants to given forces (24 atoms, 225 three-phonon q-points): 3.0 min on 16 vCPUs (Intel Xeon).", "Together these used 4.5 vCPU-hours."]}}